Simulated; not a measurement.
{"formula": "Sc7GeS5", "space_group": "Cmcm", "property": "band gap", "method": {"name": "HSE06, without phonons or spin–orbit coupling", "program": "dft", "known_error": "In our tests HSE06 closed several narrow gaps, of up to 0.3 eV, and an optical one of 0.75 eV. A zero can also be false where the real crystal has a lower symmetry."}, "notes": ["The calculation keeps the crystal's symmetry, so it could miss a gap that needs orbitals or charges to order, or atoms to pair."], "values": {"band_gap_eV": 0.0}, "structure": {"cell": {"a": 3.707, "b": 12.062, "c": 21.574}, "sites": [["Sc", "4c", 0, 0.4677, 0.25], ["Sc", "8f", 0, 0.094, 0.6148], ["Sc", "8f", 0, 0.1837, 0.1783], ["Sc", "8f", 0, 0.3606, 0.537], ["Ge", "4c", 0, 0.8047, 0.25], ["S", "4a", 0, 0, 0], ["S", "8f", 0, 0.2749, 0.0726], ["S", "8f", 0, 0.4526, 0.6429]], "relaxed_in": "r²SCAN", "starting_structure": "a calculated one from the Alexandria database"}, "ground_state": {"method": "r²SCAN", "program": "dft", "energy_above_hull_meV_per_atom": 15, "band_gap_eV": 0.0, "magnetic_order": "none"}, "run_times": {"this_property": ["HSE06 single point with band energies (26 atoms, 54 k-points, bands at 12 k-points): 11 min on 32 vCPUs (AMD EPYC)."]}}